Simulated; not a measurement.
{"formula": "CaAu2BiSb", "space_group": "P2_1/m", "property": "plasma frequency and Fermi velocity", "method": {"name": "r²SCAN+rVV10", "program": "The DFT code and BoltzTraP2 26.3.1", "known_error": "In our tests on 28 metals, its plasma frequencies missed the measured ones by 13% in the median and were mostly too high, most of all in the magnets Fe and FeSn, at 1.7 and 2.6 times the measured."}, "notes": ["BoltzTraP2 interpolated the bands from 1607 irreducible k-points. The sums over the Fermi surface are at 300 K, without spin–orbit coupling. The plasma frequency is Drude's, unscreened. All electrons are taken to have one mean free path λ, which isn't calculated. Correlations that make electrons heavier are left out."], "caution": "The crystal's structure or ground state is in some doubt; see the notes after the results.", "structure": {"cell": {"a": 4.807, "b": 4.627, "c": 11.576, "beta": 89.08}, "sites": [["Ca", "2e", 0.2522, 0.25, 0.2806], ["Au", "2e", 0.0497, 0.25, 0.8333], ["Au", "2e", 0.8373, 0.25, 0.475], ["Bi", "2e", 0.7111, 0.25, 1.0271], ["Sb", "2e", 0.3188, 0.25, 0.632]], "relaxed_in": "r²SCAN+rVV10", "starting_structure": "a calculated one from the Open Quantum Materials Database"}, "values": {"plasma_frequency_eV": 2.95, "rms_fermi_velocity_1e5_m_per_s": 7.19, "resistivity_times_mean_free_path_1e-16_ohm_m2": 42.8, "lowest_plasma_frequency_eV": 1.57, "highest_plasma_frequency_eV": 3.76, "resistivity_times_mean_free_path_along_best_axis_1e-16_ohm_m2": 26.8, "resistivity_times_mean_free_path_along_worst_axis_1e-16_ohm_m2": 120}, "ground_state": {"method": "r²SCAN+rVV10", "program": "dft", "energy_above_hull_meV_per_atom": 73, "magnetic_order": "none"}, "notes_on_the_results": {"notes": ["The plasma frequency is 3.76 eV along b, 3.10 at 4° from a and 1.57 at 4° from the normal to the ab plane, with a root mean square of 2.95. On their own k-mesh, these sums have 0.17 states per eV and atom at the Fermi level.", "The resistivity times λ is 26.8 × 10⁻¹⁶ Ω m² along b, 41.0 at 2° from a and 120 at 2° from the normal to the ab plane, with a harmonic mean of 42.8.", "The remaining notes are on the crystal's structure and ground state.", "The crystal's relaxation moved far from the starting structure."]}, "run_times": {"this_property": ["r²SCAN+rVV10 single point with band energies, 8 runs (10 atoms, 192 k-points): from 17 s (bands at 232 k-points) to 72 s (bands at 320 k-points) on 16 vCPUs, summing to 5.2 min.", "BoltzTraP2, band interpolation and Boltzmann transport, 4 runs (10 atoms, 4 bands): from 3 s (88 irreducible k-points) to 12 s (1,607 irreducible k-points) on 4 vCPUs (Intel Xeon), summing to 24 s.", "Together these used 85 vCPU-minutes."]}}